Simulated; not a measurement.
{"formula": "CaY2P", "space_group": "R-3m", "property": "electric field gradients and quadrupole couplings", "method": {"name": "r²SCAN+rVV10", "program": "dft", "known_error": "These runs use the DFT code's usual PAW data, as the ground state did."}, "notes": ["The gradients are for atoms at rest. Vzz is the tensor's principal value of largest size. A coupling is the size of eQVzz/h, for the isotope's tabulated quadrupole moment Q (Stone, IAEA, INDC(NDS)-0833, 2021).", "The gradients are those of the magnetic state, whose order, uneven filling of the orbitals or slight distortion can give a site a gradient or an asymmetry that the structure's symmetry forbids. Where it makes a site's atoms differ, the largest is given. An NQR line leaves out the hyperfine field of that order, which would split it."], "caution": "Some of these results are doubtful; see the notes after them.", "values": {"sites": {"Ca": {"Vzz_1e21_V_per_m2": -1.33, "asymmetry": 0.0, "Vzz_axis": "along c", "isotope": "43Ca", "quadrupole_coupling_size_MHz": 1.31, "highest_NQR_line_MHz": 0.281}, "Y": {"Vzz_1e21_V_per_m2": 0.13, "asymmetry": 0.0}, "P": {"Vzz_1e21_V_per_m2": 1.19, "asymmetry": 0.0}}}, "structure": {"cell": {"a": 3.909, "c": 28.638}, "sites": [["Ca", "3a", 0, 0, 0], ["Y", "6c", 0, 0, 0.2214], ["P", "3b", 0, 0, 0.5]], "relaxed_in": "r²SCAN+rVV10", "starting_structure": "a calculated one from the Alexandria database"}, "ground_state": {"method": "r²SCAN+rVV10", "program": "dft", "energy_above_hull_meV_per_atom": 68, "magnetic_order": "antiferromagnetic"}, "notes_on_the_results": {"notes": ["At Y and P, a coarser mesh of k-points may change the gradient by up to a quarter, or by 0.04 × 10²¹ V/m² where it is small.", "The remaining notes are on the crystal's structure and ground state.", "Only some starts reach its moments, and DFT often gives such a metal moments that the real one lacks, so this one's may not be real."]}, "run_times": {"this_property": ["r²SCAN+rVV10 single point with electric field gradients (4 atoms, 8,464 k-points, spin-polarised): 3.4 min on 16 vCPUs (Intel Xeon).", "r²SCAN+rVV10 single point with electric field gradients on a coarser k-mesh as a check (4 atoms, 3,888 k-points, spin-polarised): 5.7 min on 4 vCPUs (Intel Xeon).", "Together these used 77 vCPU-minutes."]}}